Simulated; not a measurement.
{"formula": "WO2Cl2", "space_group": "Pmc2_1", "property": "point defect", "of": {"defect": "N on O's site", "site": ["O", "2a", 0, 0.4925, 0.483]}, "method": {"name": "r²SCAN+rVV10 supercell at one k-point, searched from several starting structures in PBEsol, relaxed in VASP, given its energies by single points in our DFT code, corrected for its size, and set against HSE06's band edges", "program": "VASP 6.6.1 for the supercells' structures, with our DFT code for their energies, our DFT code for the band edges and the permittivity, and pydefect 0.10.1 for the correction", "known_error": "Twenty-four acceptors' levels were 0.26 eV from measured ones on average, and mostly too deep, and localised holes were up to 0.8 eV too deep; formation energies were 0.5 eV off for Schottky and Frenkel pairs, nearly all in halides, and a like calculation of neutral oxygen vacancies was 0.8 eV off. All those tests but the oxygen vacancies' had VASP's energies for the supercells, and not our DFT code's. The cells weren't relaxed again in our DFT code, which would usually change the energies only slightly."}, "notes": ["Charges from +3 to −1 were calculated, in a supercell of 50 atoms whose images lie 10.9 Å apart. There, at one mean-value k-point, away from Γ, VASP relaxed 17 defect structures with PBEsol, and then, with r²SCAN+rVV10, the best at each charge that the defect held. A relaxation stops, often at its first step in the second functional, once it is predicted to gain under 4 meV more in the first or 8 meV in the second, and that gain is counted. One that runs out of steps may have up to 50 meV left. The size correction (after Kumagai and Oba) uses a static permittivity of 3.9 to 8.9 by axis. Of two sites it is on the one that is lowest at a charge of −1, by 0.02 eV in PBEsol. Its other charges were started only there, and on another site its levels may differ.", "The remaining notes are on the crystal's structure and ground state.", "The gap in r²SCAN+rVV10 is typically 20 to 30% too narrow, by our tests."], "caution": "Some of these results are doubtful; see the notes after them.", "structure": {"cell": {"a": 7.978, "b": 3.865, "c": 7.623}, "sites": [["W", "2a", 0, 0.0554, 0], ["O", "2a", 0, 0.0071, 0.2308], ["O", "2a", 0, 0.4925, 0.483], ["Cl", "4c", 0.2838, 0.0165, 0.4664]], "relaxed_in": "r²SCAN+rVV10", "starting_structure": "a calculated one from the Materials Project"}, "values": {"host_band_gap_eV": 3.2, "stable_charges": null, "transition_levels": [{"charges": "+3/+2", "above_valence_band_eV": null, "below_conduction_band_eV": null}, {"charges": "+2/+1", "above_valence_band_eV": null, "below_conduction_band_eV": null}, {"charges": "+1/0", "above_valence_band_eV": null, "below_conduction_band_eV": null}, {"charges": "0/-1", "above_valence_band_eV": null, "below_conduction_band_eV": null}], "formation_energy_with_fermi_level_at_valence_band_top_eV": {"+3": null, "+2": null, "+1": null, "0": 3.03, "-1": 4.58}, "formation_energy_with_fermi_level_in_mid_gap_eV": null, "growth_for_these_energies": {"chemical_potentials_from_elements_at_0_K_eV": {"N": -1.03, "O": -2.54}, "in_equilibrium_with": ["N₂ gas at 1000 K and 1 bar", "solid WOCl₄ from the Materials Project", "solid W₁₇O₄₇ from the Materials Project"]}, "unpaired_electrons": {"+3": null, "+2": null, "+1": null, "0": 1, "-1": 0}}, "ground_state": {"method": "r²SCAN+rVV10", "program": "our DFT code", "energy_above_hull_meV_per_atom": 17, "magnetic_order": "none"}, "notes_on_the_results": {"notes": ["Aligned by the mean electrostatic potential, HSE06's valence-band top lies 0.54 eV below r²SCAN+rVV10's, and its conduction-band bottom 0.24 eV above r²SCAN+rVV10's, whose gap is 2.41 eV with the supercell's settings. These values leave out spin–orbit coupling, which narrows the ground state's gap by 0.07 eV. Unless it is said below, a deep level stays put while those edges move, so its depth changes by that edge's shift.", "The formation energies and levels are from single points in our DFT code with r²SCAN+rVV10, at the same k-point, on the structures that VASP relaxed: the perfect cell's and the defect's at charges of +3, +2, +1, 0 and −1, and also as the trapped hole distorts it. The elements' energies are our DFT code's too, as the chemical potentials are. The structures, the spins, the orbitals that decide which states count and the relaxation that follows a capture are VASP's. So are r²SCAN's own gap and band edges above, and the energy by which the perfect crystal traps a carrier, which therefore compares only roughly with the energies here.", "At the level (0/−1) the hole is localised on and around one N (one with 2 W neighbours). Its energy is taken from the orbital that it empties, in the distorted cell with that orbital filled, since r²SCAN would spread it out, and moves with the valence-band top from r²SCAN to HSE06. In our tests holes that spread this far over their neighbours came out 0.2 to 0.3 eV too deep in a cell of the usual size.", "At a charge of −1, it has 2 W at 1.73 to 2.03 Å, where O had 2 W at 1.75 to 2.12 Å. At a charge of +1, it has 1 Cl at 1.69 Å and 2 W at 1.92 to 2.17 Å, where O had 2 W at 1.75 to 2.12 Å, and lies 0.6 Å off the site, and one Cl atom has moved 0.9 Å towards the defect's site. At a charge of +2, with one unpaired electron and 62% of the atoms' spin on one N, it has 1 Cl at 1.64 Å and 1 W at 2.17 Å, where O had 2 W at 1.75 to 2.12 Å (of which 1 W is now 2.30 Å away), and lies 0.7 Å off the site, and 2 Cl atoms have moved 1.0 Å off their sites. At a charge of +3, it has 1 O at 1.24 Å and 1 W at 2.16 Å, where O had 2 W at 1.75 to 2.12 Å (of which 1 W is now 2.28 Å away), and lies 0.4 Å off the site, and one O atom has moved 1.3 Å towards the defect's site. At a charge of 0 the defect has the localised hole. 30% of its orbital is on one N, with 41% in all on two Cl and 17% on one W nearby. The N's 2 bonds to W, of 1.73 to 2.03 Å, lengthen by 0.06 Å.", "By these energies the crystal can't form from Cl₂ and O₂ at 1000 K and 1 bar (−1.20 eV for Cl and −1.10 eV for O), so the growth that needs the least of those gases is taken, whether or not it is the best.", "The following capture's numbers are only for information, and aren't settled, since the carrier is loosely trapped, and in GaN such a one's emission came out 0.8 eV too low. At a charge of 0 the defect can capture an electron from the conduction-band bottom, which frees 1.65 eV. The atoms then move, by 2.8 amu^½ Å in mass-weighted distance, and give 0.71 eV to phonons, so the emission peaks at 0.94 eV. Of that relaxation, 0.25 eV is the correction for the cell's size, mostly for the ions' polarisation beyond it. The motion and its forces are only those within the cell. By the forces that set off that motion, the phonons' mean energy is 57 meV, and so the Huang–Rhys factor is 12. That makes the band 0.47 eV wide at half its height in the cold, and 0.53 eV at 300 K. The two states' parabolas cross 0.31 eV up, which is the classical barrier to capture without light. Any error in HSE06's gap passes into these energies.", "Where this defect's charge is +3 or +2, an atom has left its site, or a carrier lies some way off, so the defect has no clear centre. The size correction's point charge is then put at whichever of several places, among the defect's parts, makes the correction largest. One point charge describes so extended a defect only roughly, so those energies and their levels are less sure.", "By this method a hole also traps itself in the perfect crystal, by 0.69 eV, so no more than the rest of its depth binds it to the defect.", "With the Fermi level near enough to the valence-band top its energy is below zero, so it would form until it had pushed the Fermi level back.", "By this method, the last hole at a charge of +3 is bound hardly more deeply, if at all, than one that traps itself in the perfect crystal, which gains 0.69 eV with its self-interaction avoided. So it may belong or pass to the host, and that charge may not be stable. The charges +1 and 0 came out stable by no more than this method's error, so they may not all be stable. Only the nearest neighbours are listed, so longer bonds may be left out. In such a compound of W, HSE06's gap may be too wide as well as too narrow, and the levels' depths err with it. The edges' error also passes into the formation energies of charged states, and of those with a shallow or localised carrier.", "With two or more holes, this defect may have a lower structure than the search found, since the atoms around it can then bond or move in more ways than were tried. So the values that this is likeliest to change aren't given, and the others are for the structures that were found.", "The remaining notes are on the crystal's structure and ground state.", "The crystal lies 17 meV per atom above another structure of this formula, one from our own calculations in space group Cc."]}, "run_times": {"this_property": ["Our DFT code, r²SCAN single point, 2 runs (10 atoms): 11 s (40 k-points) and 18 s (160 k-points) on 4 vCPUs (AMD EPYC).", "Our DFT code, r²SCAN single point with band energies, 2 runs (10 atoms, 40 k-points): 12 s (bands at 20 k-points) and 24 s (bands at 69 k-points) on 4 vCPUs (AMD EPYC).", "Our DFT code, HSE06 single point with band energies (10 atoms, 54 k-points, bands at 4 k-points): 63 s on 16 vCPUs (AMD EPYC).", "Our DFT code, r²SCAN single point with band energies (10 atoms, 108 k-points, bands at 4 k-points): 10 s on 4 vCPUs (AMD EPYC).", "Our DFT code, r²SCAN DFPT Γ-point phonons, permittivity and Born charges with their ground state (10 atoms, 72 k-points, further k-points of its own for the field's response): 33 s on 16 vCPUs (AMD EPYC).", "pydefect, finite-size charge corrections, 28 runs: 2 to 3 s each on 4 vCPUs, summing to 63 s.", "Our DFT code, r²SCAN+rVV10 single point, 7 runs (50 atoms, 1 k-point): from 29 s (charged cell) to 73 s (spin-polarised) on 4 vCPUs (Intel Xeon), summing to 4.9 min.", "Our DFT code, r²SCAN+rVV10 single point with band energies, 2 runs (10 atoms, 108 k-points): 33 s (bands at 15 k-points) and 39 s (bands at 4 k-points) on 4 vCPUs (Intel Xeon).", "Its runs, timed or not, include those on the perfect crystal, and any on an element, but not those behind its hull of competing phases."]}}